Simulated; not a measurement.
{"formula": "K2BaOsO5", "space_group": "Immm", "property": "effective masses", "method": {"name": "r²SCAN without spin–orbit coupling or phonons, as the bare bands' conductivity masses, averaged over each edge's carriers at 300 K", "program": "The DFT code and BoltzTraP2 26.3.1", "known_error": "We have no test on magnets or on bands as narrow as its holes', whose masses depend strongly on the functional, and whose real carriers often hop as small polarons."}, "notes": ["A carrier's mass is the harmonic mean over directions.", "The distance to the next band is the least at one k-point, among the states within 0.1 eV of the edge.", "Spin–orbit coupling on its heavy atoms can change the masses markedly.", "The moments are held in their order, which a real crystal may have lost at 300 K. Another order, even of nearly the same energy, can halve or double a heavy mass.", "The remaining notes are on the crystal's structure and ground state.", "The magnetic orders were compared without spin–orbit coupling, which is strong on Os, and can change which is lowest.", "r²SCAN can choose the wrong magnetic order, or give one to a crystal that really has none."], "caution": "Some of these results are doubtful; see the notes after them.", "values": {"electron_mass_mₑ": 1.3, "electron_masses_by_direction_mₑ": {"along b": 0.69, "along a": 1.8, "along c": 3.4}, "electron_density_of_states_mass_mₑ": 1.5, "effective_density_of_conduction_states_at_300_K_per_cm3": 4.4e+19, "distance_to_the_next_conduction_band_of_its_spin_eV": 0.73, "hole_mass_mₑ": 11, "hole_masses_by_direction_mₑ": {"along a": 7.8, "along b": 8.4, "along c": 40}, "hole_density_of_states_mass_mₑ": 13, "effective_density_of_valence_states_at_300_K_per_cm3": 1.2e+21, "distance_to_the_next_valence_band_of_its_spin_eV": 0.0}, "structure": {"cell": {"a": 3.883, "b": 5.896, "c": 12.534}, "sites": [["K", "4i", 0, 0, 0.2812], ["Ba", "2b", 0, 0.5, 0.5], ["Os", "2d", 0.5, 0, 0.5], ["O", "2c", 0.5, 0.5, 0], ["O", "8l", 0, 0.2688, 0.1069]], "relaxed_in": "r²SCAN", "starting_structure": "a calculated one from the Alexandria database"}, "ground_state": {"method": "r²SCAN", "program": "dft", "energy_above_hull_meV_per_atom": 0, "magnetic_order": "antiferromagnetic"}, "notes_on_the_results": {"notes": ["The gap of these bands, 0.19 eV, is well under HSE06's, 1.27, but HSE06 can overstate the gaps of such compounds, so either may be the nearer.", "The real crystal may be a metal, without these band edges.", "The magnetic cell is twice as large as the crystal's primitive cell. That folds the bands, so the next band can be the same one, brought from another wavevector.", "The remaining notes are on the crystal's structure and ground state.", "Without a U, the gap in r²SCAN of a compound with moments on an open d shell can be several times too narrow."]}, "run_times": {"this_property": ["r²SCAN single point with band energies, 5 runs (18 atoms, 135 k-points, spin-polarised): from 37 s (bands at 262 k-points) to 2.5 min (bands at 320 k-points) on 16 vCPUs (Intel Xeon), summing to 7.0 min.", "BoltzTraP2, band interpolation and Boltzmann transport (18 atoms, 6 bands, 543 irreducible k-points): 7 s on 4 vCPUs (AMD EPYC).", "Together these used 1.9 vCPU-hours."]}}